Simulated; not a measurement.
{"subject": "Segregation of Ti to the coincidence interface of Cu(111) with Al-terminated wurtzite AlN(0001)", "series": ["Guests at the coincidence interface of Cu(111) with Al-terminated wurtzite AlN(0001), in which the guest changes", "Ti at the interfaces of Cu (fcc), in which the other material or the faces that meet changes"], "method": "Plane-wave PAW r²SCAN, at a cutoff of 510 eV, with no spin–orbit coupling, zero-point energy or entropy. The periodic cell has 163 sites and one guest for every 0.72 nm² of the interface, 9.1 Å from its images. Its size is fixed, and its second interface, whose atoms are held, is 14.5 Å away across the Cu. The learned potential PET-MAD proposed forms at the interface from 25 starts. r²SCAN relaxed 7 of those forms, mostly the likeliest to be lowest. The perfect crystal, in a cell of 108 sites, was searched likewise. The starts had the guest both on sites and in holes, and an atom that it replaces goes to the perfect crystal. A guest beside a vacancy wasn't tried, and a large one may lie lower there. Nor was it tried on the sites of the AlN or inside that, where it may lie lower. Relaxations ran to 0.015 eV/Å, looser than the program's default, on 6 k-points with a Gaussian smearing of 0.25 eV. Each energy is a single point on 34 k-points, at a smearing of 0.15 eV, with a search for lower electronic states, extrapolated to no smearing. In those the program solves a few k-points and interpolates to the rest, which isn't its default, and the search's trials take a coarser mesh. The other cells' meshes are about as dense. The other methods are such single points on r²SCAN's lowest structures, scaled to their own volume of Cu: PBEsol (480 eV, lengths × 0.9964) and RPBE (480 eV, lengths × 1.0269). Neighbours are an element's atoms up to 1.25 times as far as its nearest. A Bader charge is left out where the program warned that the basins are ill-defined. A segregation energy is a form's energy less that of the guest's lowest form in the perfect crystal, so a negative one means that the interface binds it. Whether the guest would dissolve or precipitate isn't tested.", "known_errors": "In our tests on 6 cases at interfaces, twice the area moved the lowest segregation energy by 0.04 eV on average (8% of the mean size, and at most 0.11 eV), and the change in the work of separation by 0.07 eV on average (8% of the mean size, and at most 0.18 eV). Harder searches on other potentials found a form over 0.05 eV lower, in the bulk or at the interface, in none of 20 random cases, and on the faces in 4 of 20. None of those tests had a compound wire or SiO2. ", "lab_check": "Too few measurements could be compared to pass or fail our segregation energies at interfaces. Against the only one, a loosely measured enthalpy at Al's interface with Al₂O₃, r²SCAN bound the guest too weakly, by 57% of the measured size.", "clean_interface": {"method": "r²SCAN", "surface_cells_of_wire_and_partner": [13, 9], "angle_between_their_shortest_lattice_vectors_deg": 13.9, "wire_strain_percent": 0, "partner_principal_strains_percent": [-2.2, -2.2], "wire_thickness_A": 14.5, "partner_thickness_A": 10.4, "wire_atoms_in_a_full_layer": 13, "wire_atoms_added_at_the_interface": 0, "wires_outer_layers": [{"atoms": 13, "spacing_from_the_partners_first_layer_A": 2.35}], "pairs_across_the_interface": {"Cu-Al": {"shortest_A": 2.49, "within_3.04_A": {"pairs_per_nm2": 26.4, "mean_A": 2.69}}, "Cu-N": {"shortest_A": 2.97}}, "work_of_separation_J_m2": 3.15, "work_of_parting_one_layer_within_the_wire_J_m2": 2.78, "found_by": "learned potentials' searches over translations and the number of the wire's atoms, with the lowest forms relaxed in r²SCAN. The orientation and termination were chosen, and the interface was kept sharp."}, "in_the_perfect_crystal": [{"form": "in place of Cu", "r²SCAN": {"site_without_the_guest": {"neighbours": "12 Cu at a mean 2.53 Å", "Voronoi_volume_A3": 11.4}, "guest_to_neighbours_A": {"Cu": [2.57, 2.57, 2.57, 2.57, 2.57, 2.57, 2.57, 2.57, 2.57, 2.57, 2.57, 2.57]}, "guest_Voronoi_volume_A3": 12.0, "largest_move_of_the_host_A": 0.04, "guest_Bader_charge_e": 1.39, "guest_Hirshfeld_moment_muB": 0.0}, "PBEsol": {"guest_Hirshfeld_moment_muB": 0.0}, "RPBE": {"guest_Hirshfeld_moment_muB": 0.0}}], "at_the_interface": [{"form": "in place of Cu, 1.1 Å from the plane", "such_places_per_nm2": 4.17, "r²SCAN": {"site_without_the_guest": {"neighbours": "9 Cu at a mean 2.55 Å, 3 Al at a mean 2.90 Å and 1 N at a mean 2.97 Å", "Voronoi_volume_A3": 12.8}, "guest_to_neighbours_A": {"Cu": [2.54, 2.55, 2.58, 2.58, 2.58, 2.6, 2.61, 2.61, 2.63], "N": [2.83], "Al": [2.85, 2.88, 3.03]}, "guest_Voronoi_volume_A3": 13.2, "largest_move_of_the_host_A": 0.22, "guest_Bader_charge_e": 1.31, "guest_Hirshfeld_moment_muB": 0.0, "segregation_energy_eV": -0.32}, "PBEsol": {"guest_Hirshfeld_moment_muB": 0.0}, "RPBE": {"guest_Hirshfeld_moment_muB": 0.0}}, {"form": "in place of Cu, 3.2 Å from the plane", "such_places_per_nm2": 1.39, "r²SCAN": {"site_without_the_guest": {"neighbours": "12 Cu at a mean 2.55 Å", "Voronoi_volume_A3": 11.7}, "guest_to_neighbours_A": {"Cu": [2.57, 2.57, 2.57, 2.57, 2.57, 2.57, 2.59, 2.59, 2.59, 2.63, 2.63, 2.63]}, "guest_Voronoi_volume_A3": 12.3, "largest_move_of_the_host_A": 0.08, "guest_Hirshfeld_moment_muB": 0.0, "segregation_energy_eV": -0.21}}, {"form": "in place of Cu, 3.2 Å from the plane", "such_places_per_nm2": 4.17, "r²SCAN": {"site_without_the_guest": {"neighbours": "12 Cu at a mean 2.53 Å", "Voronoi_volume_A3": 11.5}, "guest_to_neighbours_A": {"Cu": [2.56, 2.56, 2.56, 2.57, 2.57, 2.57, 2.57, 2.58, 2.59, 2.6, 2.61, 2.63]}, "guest_Voronoi_volume_A3": 12.2, "largest_move_of_the_host_A": 0.19, "guest_Bader_charge_e": 1.38, "guest_Hirshfeld_moment_muB": 0.0, "segregation_energy_eV": -0.11}}, {"form": "in place of Cu, 3.3 Å from the plane", "such_places_per_nm2": 4.17, "r²SCAN": {"site_without_the_guest": {"neighbours": "12 Cu at a mean 2.53 Å", "Voronoi_volume_A3": 11.5}, "guest_to_neighbours_A": {"Cu": [2.55, 2.55, 2.56, 2.57, 2.57, 2.58, 2.58, 2.58, 2.59, 2.61, 2.61, 2.62]}, "guest_Voronoi_volume_A3": 12.1, "largest_move_of_the_host_A": 0.2, "guest_Bader_charge_e": 1.38, "guest_Hirshfeld_moment_muB": 0.0, "segregation_energy_eV": -0.1}}, {"form": "in place of Cu, 3.3 Å from the plane", "such_places_per_nm2": 4.17, "r²SCAN": {"site_without_the_guest": {"neighbours": "12 Cu at a mean 2.53 Å", "Voronoi_volume_A3": 11.5}, "guest_to_neighbours_A": {"Cu": [2.55, 2.55, 2.55, 2.56, 2.56, 2.57, 2.57, 2.57, 2.59, 2.61, 2.61, 2.61]}, "guest_Voronoi_volume_A3": 12.1, "largest_move_of_the_host_A": 0.12, "guest_Bader_charge_e": 1.37, "guest_Hirshfeld_moment_muB": 0.0, "segregation_energy_eV": -0.03}}, {"form": "in place of Cu, 3.3 Å from the plane (the tightest site)", "such_places_per_nm2": 4.17, "r²SCAN": {"site_without_the_guest": {"neighbours": "12 Cu at a mean 2.52 Å", "Voronoi_volume_A3": 11.4}, "guest_to_neighbours_A": {"Cu": [2.54, 2.56, 2.56, 2.57, 2.57, 2.57, 2.57, 2.57, 2.58, 2.58, 2.58, 2.59]}, "guest_Voronoi_volume_A3": 12.0, "largest_move_of_the_host_A": 0.13, "guest_Bader_charge_e": 1.37, "guest_Hirshfeld_moment_muB": 0.0, "segregation_energy_eV": 0.04}}, {"form": "in place of Cu, 1.1 Å from the plane (the roomiest site)", "such_places_per_nm2": 4.17, "r²SCAN": {"site_without_the_guest": {"neighbours": "9 Cu at a mean 2.55 Å, 3 Al at a mean 2.93 Å and 3 N at a mean 3.48 Å", "Voronoi_volume_A3": 12.8}, "guest_off_that_site_A": 0.34, "guest_to_neighbours_A": {"Cu": [2.53, 2.53, 2.54, 2.55, 2.56, 2.59, 2.59, 2.59, 2.61], "Al": [2.88, 2.92, 3.52, 3.54], "N": [3.11, 3.83, 3.89]}, "guest_Voronoi_volume_A3": 13.4, "largest_move_of_the_host_A": 0.33, "guest_Bader_charge_e": 1.27, "guest_Hirshfeld_moment_muB": 0.0, "segregation_energy_eV": 0.06}}], "lowest_form": {"segregation_energy_eV": {"r²SCAN": -0.32, "PBEsol": -0.26, "RPBE": -0.27}, "agreement": "The methods agree on the sign. In r²SCAN, PBEsol and RPBE the interface binds the guest. They span 0.06 eV, or 19% of the largest."}, "cohesion": {"method": "The cell is parted between its two materials by 13 Å of vacuum, with a dipole correction, and relaxed. The change in the work of separation is the guest's energy on the faces less that in its lowest form at the interface (Rice and Wang's measure), so a positive one strengthens it and a negative one embrittles it. This is ideal brittle parting, with no plasticity, and it matters only as far as the guest gathers there. r²SCAN relaxed 3 of the potential's forms on the faces. The two materials stay joined at the cell's second interface.", "lab_check": "This sort missed its lab check, of the sign of a guest's effect on adhesion. With the guest in the lowest form that counted on either face, r²SCAN (in some cases r²SCAN+rVV10) had the right sign in 12 of 13 cases where it lowers a measured adhesion, and in 6 of 11 where it raises one (3 of 11 before we found values on oxides' faces unsound, and stopped counting them). With the guest kept on the wire's face those were 9 of 13 and 9 of 11. Most of the measurements are loose, and a bare face can be far more reactive than a real one.", "doubts": ["Some of these results are doubtful; see the notes after them."], "with_the_guest_on_the_face_of_the_wire": {"form": "in place of Cu, 1.9 Å beneath the outermost plane of the face of Cu", "r²SCAN": {"site_without_the_guest": {"neighbours": "12 Cu at a mean 2.52 Å", "Voronoi_volume_A3": 11.4}, "guest_to_neighbours_A": {"Cu": [2.53, 2.53, 2.53, 2.56, 2.56, 2.56, 2.56, 2.56, 2.57, 2.63, 2.63, 2.64]}, "guest_Voronoi_volume_A3": 12.0, "largest_move_of_the_host_A": 0.14, "guest_Bader_charge_e": 1.39, "guest_Hirshfeld_moment_muB": 0.0, "change_in_work_function_eV": -0.03, "segregation_energy_eV": -0.19}, "PBEsol": {"guest_Hirshfeld_moment_muB": 0.0}, "RPBE": {"guest_Hirshfeld_moment_muB": 0.0}, "change_in_work_of_separation_eV_per_guest": {"r²SCAN": 0.14, "PBEsol": 0.08, "RPBE": 0.1}, "at_this_coverage": {"r²SCAN": {"J_m2": 0.03, "percent_of_the_clean_work": 1.0}}, "agreement": "The methods agree on the sign. In r²SCAN, PBEsol and RPBE it raises the work of separation of the interface. They span 0.06 eV, or 43% of the largest."}, "with_the_guest_on_the_face_of_the_other_material": {"form": "added, 2.2 Å beyond the outermost plane of the face of AlN", "r²SCAN": {"guest_to_neighbours_A": {"Al": [2.72, 2.78, 2.79], "N": [3.01]}, "largest_move_of_the_host_A": 0.29, "guest_Bader_charge_e": 0.17, "guest_Hirshfeld_moment_muB": 1.83, "change_in_work_function_eV": -1.72, "segregation_energy_eV": 1.24}, "PBEsol": {"guest_Hirshfeld_moment_muB": 1.48}, "RPBE": {"guest_Hirshfeld_moment_muB": 1.6}, "change_in_work_of_separation_eV_per_guest": {"r²SCAN": 1.57, "PBEsol": 1.83, "RPBE": 1.54}, "at_this_coverage": {"r²SCAN": {"J_m2": 0.35, "percent_of_the_clean_work": 11.1}}, "agreement": "The methods agree on the sign. In r²SCAN, PBEsol and RPBE it raises the work of this parting, which isn't the easiest. They span 0.29 eV, or 16% of the largest."}, "notes_on_the_results": {"doubts": ["In r²SCAN, PBEsol and RPBE, on the faces, the cell without the guest is magnetic, and the guest can change its moments.", "The clean Cu parts more easily within itself, so this isn't where the joint would break, and its own atoms may also gain by staying on the other face."]}}, "structure": {"about": "The lowest form at the interface, relaxed in r²SCAN, in Å, from the guest outwards. The interface is normal to z.", "cell": [[8.849, 2.19, 0.0], [-6.321, 6.569, 0.0], [0.0, 0.0, 24.834]], "atoms": "Ti 0.00 0.00 0.00; Cu 2.54 0.01 -0.02; Cu 1.22 2.23 -0.07; Cu 1.26 -2.25 -0.06; Cu -1.37 2.19 0.04; Cu 1.21 0.70 -2.17; Cu -1.28 -2.26 -0.04; Cu -2.61 -0.05 0.03; Cu -1.34 0.70 -2.13; Cu -0.06 -1.50 -2.16; N 0.19 0.13 2.82; Al -1.54 0.66 2.31; Al 0.64 -1.62 2.30; Al 1.50 1.35 2.26; Cu 2.46 -1.48 -2.14; Cu -0.09 2.87 -2.13; Cu -2.59 -1.49 -2.12; Al -2.31 -2.27 2.30; N -2.75 -0.58 2.98; N -0.64 -2.80 2.97; N -1.90 2.35 2.98; Al -0.63 3.54 2.30; N 2.33 -2.04 2.96; Cu 3.73 -2.20 -0.02; Al 3.59 -0.83 2.28; N 1.06 3.04 2.95; Cu 3.74 0.69 -2.16; Cu 2.46 2.89 -2.20; Cu -3.84 2.13 -0.11; N 3.17 0.87 2.95; Cu -0.09 1.42 -4.21; Cu -2.60 2.90 -2.14; Cu 1.20 -3.68 -2.19; Cu 1.17 -0.77 -4.22; Cu -3.85 0.69 -2.16; Cu -1.36 -0.77 -4.20; Cu -1.35 -3.68 -2.18; Al 0.22 0.14 4.80; Al -4.41 -0.10 2.30; Cu 5.04 -0.02 -0.02; Cu 2.45 1.42 -4.24; Al -3.57 2.85 2.30; Cu -5.13 -0.01 -0.12; Cu -2.62 1.43 -4.22; Cu -0.10 -2.97 -4.24; Al -2.73 -0.58 4.86; Cu 4.98 -1.48 -2.14; Al -0.63 -2.78 4.86; Cu 3.70 -0.77 -4.21; N -1.45 0.64 5.45; Cu 1.17 3.60 -4.22; N 0.64 -1.55 5.44; Cu 2.44 -2.95 -4.22; Cu -1.35 3.61 -4.20; Al -1.88 2.35 4.86; Al 2.34 -2.04 4.85; Cu -2.62 -2.95 -4.21; Cu -3.88 -0.77 -4.21; N 1.48 1.35 5.44; Al 1.07 3.06 4.85; Al 3.18 0.88 4.85; N -4.83 1.61 2.94; N 5.28 -1.31 2.94; Cu -0.11 -0.05 -6.28; N -2.31 -2.28 5.47; N -0.62 3.56 5.47; N 3.60 -0.82 5.46; Cu 6.26 -2.22 -0.08; Cu -6.35 2.19 -0.17; Cu 2.42 -0.06 -6.28; Cu 1.16 2.14 -6.28; Cu -1.37 2.14 -6.27; Cu 1.16 -2.24 -6.28; Cu -2.64 -0.05 -6.27; Cu -1.37 -2.24 -6.28; Cu -5.14 1.42 -4.23; Al -4.83 1.61 4.85; N -4.42 -0.09 5.47; N -3.57 2.83 5.47; Al -6.54 2.08 2.32; Al 5.28 -1.31 4.84; Al -1.45 0.64 7.35; Al 0.66 -1.54 7.36; Cu 3.69 -2.24 -6.28; Al 1.49 1.36 7.35; Cu -3.91 2.14 -6.29; N 0.23 0.16 7.98; Cu 4.95 -0.05 -6.27; Al -2.30 -2.27 7.37; Cu -5.16 -0.05 -6.29; Al -0.61 3.56 7.37; Al 3.61 -0.82 7.36; N -0.60 -2.76 7.95; Cu 1.15 0.67 -8.33; N -2.71 -0.57 7.98; Cu -1.39 0.67 -8.33; Cu -0.12 -1.52 -8.34; N -1.87 2.34 7.98; N 2.35 -2.03 7.98; Al -4.40 -0.09 7.37; N 1.08 3.07 7.95; N 3.18 0.88 7.98; Al -3.56 2.83 7.37; N -6.52 2.09 5.46; Cu 2.40 -1.52 -8.34; Cu -0.13 2.87 -8.34; Cu -2.66 -1.53 -8.33; Cu 6.21 -2.24 -6.28; Cu 3.67 0.67 -8.34; Cu 2.40 2.86 -8.36; Cu -2.66 2.87 -8.33; Cu 1.13 -3.71 -8.36; Cu -3.92 0.67 -8.34; Cu -1.39 -3.71 -8.35; Cu -6.43 2.13 -6.30; N -4.82 1.61 7.96; N 5.29 -1.30 7.98; Cu 4.93 -1.52 -8.34; Al 0.25 0.17 9.88; Al -6.51 2.10 7.36; Al -0.59 -2.76 9.86; Al -2.70 -0.57 9.88; Al -1.86 2.35 9.88; Al 2.36 -2.03 9.88; Al 1.09 3.09 9.86; Al 3.20 0.89 9.88; Cu -0.12 1.40 -10.37; Cu 1.12 -0.78 -10.41; Cu -1.42 -0.82 -10.37; N 0.67 -1.54 10.46; N 1.51 1.38 10.47; N -1.44 0.65 10.57; Cu 2.43 1.40 -10.43; Cu -2.69 1.41 -10.37; Cu -0.18 -2.99 -10.45; N -2.27 -2.27 10.47; Cu 3.64 -0.80 -10.40; N -0.60 3.57 10.46; Cu 2.35 -2.95 -10.42; Al -4.81 1.62 9.86; Cu -1.43 3.57 -10.40; Cu 1.12 3.56 -10.45; Cu -3.93 -0.81 -10.40; N 3.62 -0.81 10.55; Al 5.31 -1.30 9.88; N -4.39 -0.08 10.46; N -3.55 2.83 10.47; Cu -5.19 1.41 -10.45; Cu 6.16 -0.84 -10.42; Cu -0.25 -0.11 -12.39; N -6.49 2.11 10.39; Cu 0.97 -2.18 12.35; Cu 1.19 1.98 12.37; Cu 2.39 -0.11 12.37; Cu -1.38 2.06 -12.39; Cu -2.69 0.00 -12.39; Cu -1.60 -2.29 12.37; Cu 3.63 -2.23 12.37; Cu -3.90 2.26 12.37; Cu 4.84 -0.09 12.37; Cu -5.10 -0.02 12.35; Cu 6.13 -2.41 12.35; Cu -6.49 2.11 12.35"}, "run_times": ["relaxations with the learned potential PET-MAD, which propose the guest's sites, 3 runs (108 to 163 atoms): 96 to 501 s each on 16 vCPUs (AMD EPYC).", "r²SCAN relaxation, 5 runs (108 to 163 atoms): 95 to 806 s each on 8 vCPUs (AMD EPYC, AMD EPYC 9755, Intel Xeon).", "r²SCAN relaxation, in which at least one calculation stopped for want of memory: 324 s on 8 vCPUs (AMD EPYC).", "r²SCAN relaxation (108 atoms): 14 s on one H200.", "r²SCAN single point, with a search for lower electronic states, in the DFT code (108 atoms): 36 s on one H200.", "r²SCAN single point, with a search for lower electronic states, in the DFT code, 2 runs (108 to 163 atoms): 718 to 1,347 s each on 16 vCPUs (AMD EPYC, Intel Xeon).", "PBEsol stresses of the perfect crystal, for its lattice, in the DFT code (1 atoms): 4 s on 16 vCPUs (AMD EPYC).", "PBEsol single point, with a search for lower electronic states, in the DFT code, 3 runs (108 to 163 atoms): 439 to 1,280 s each on 16 vCPUs (AMD EPYC, Intel Xeon 6975P-C).", "PBEsol single point, with a search for lower electronic states, in the DFT code (108 atoms): 22 s on one H200.", "RPBE stresses of the perfect crystal, for its lattice, in the DFT code (1 atoms): 5 s on 16 vCPUs (AMD EPYC).", "RPBE single point, with a search for lower electronic states, in the DFT code, 3 runs (108 to 163 atoms): 497 to 854 s each on 16 vCPUs (AMD EPYC, Intel Xeon).", "RPBE single point, with a search for lower electronic states, in the DFT code, 5 runs (108 to 164 atoms): 30 to 87 s each on one H100.", "r²SCAN relaxation, 7 runs (163 atoms): 251 to 619 s each on 16 vCPUs (AMD EPYC, AMD EPYC 9755).", "r²SCAN single point, with a search for lower electronic states, in the DFT code, 11 runs (163 to 164 atoms): 39 to 117 s each on one H100.", "r²SCAN relaxation, 5 runs (163 to 164 atoms): 26 to 63 s each on one H100.", "PBEsol single point, with a search for lower electronic states, in the DFT code, 4 runs (163 to 164 atoms): 55 to 86 s each on one H100."]}